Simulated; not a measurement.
{"formula": "Mg2Cu3Al2", "space_group": "R-3m", "property": "plasma frequency and Fermi velocity", "method": {"name": "r²SCAN", "program": "The DFT code and BoltzTraP2 26.3.1", "known_error": "In our tests on 28 metals, its plasma frequencies missed the measured ones by 13% in the median and were mostly too high, most of all in the magnets Fe and FeSn, at 1.7 and 2.6 times the measured."}, "notes": ["BoltzTraP2 interpolated the bands from 213 irreducible k-points. The sums over the Fermi surface are at 300 K, without spin–orbit coupling. The plasma frequency is Drude's, unscreened. All electrons are taken to have one mean free path λ, which isn't calculated. Correlations that make electrons heavier are left out."], "values": {"plasma_frequency_eV": 7.41, "rms_fermi_velocity_1e5_m_per_s": 11.5, "resistivity_times_mean_free_path_1e-16_ohm_m2": 10.4, "lowest_plasma_frequency_eV": 6.34, "highest_plasma_frequency_eV": 7.89, "resistivity_times_mean_free_path_along_best_axis_1e-16_ohm_m2": 9.21, "resistivity_times_mean_free_path_along_worst_axis_1e-16_ohm_m2": 14.0}, "structure": {"cell": {"a": 4.173, "c": 21.614}, "sites": [["Mg", "6c", 0, 0, 0.1268], ["Cu", "3a", 0, 0, 0], ["Cu", "6c", 0, 0, 0.2594], ["Al", "6c", 0, 0, 0.3763]], "relaxed_in": "r²SCAN", "starting_structure": "a calculated one from the Alexandria database"}, "ground_state": {"method": "r²SCAN", "program": "dft", "energy_above_hull_meV_per_atom": 75, "magnetic_order": "none"}, "notes_on_the_results": {"notes": ["The plasma frequency is 7.89 eV in the ab plane and 6.34 along c, with a root mean square of 7.41. On their own k-mesh, these sums have 0.25 states per eV and atom at the Fermi level.", "The resistivity times λ is 9.21 × 10⁻¹⁶ Ω m² in the ab plane and 14.0 along c, with a harmonic mean of 10.4."]}, "run_times": {"this_property": ["r²SCAN single point with band energies, 2 runs (7 atoms, 500 k-points): 12 s (bands at 98 k-points) and 15 s (bands at 213 k-points) on 4 vCPUs (AMD EPYC).", "r²SCAN single point with band energies (7 atoms, 500 k-points, bands at 320 k-points): 7 s on 16 vCPUs (AMD EPYC).", "BoltzTraP2, band interpolation and Boltzmann transport, 2 runs (7 atoms, 5 bands): 11 s (98 irreducible k-points) and 13 s (213 irreducible k-points) on 4 vCPUs (Intel Xeon).", "Together these used 5.3 vCPU-minutes."]}}